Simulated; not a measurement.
{"formula": "Nd3CuGeSe7", "space_group": "P6_3", "property": "orbital make-up of the electronic states", "method": {"name": "r²SCAN+rVV10, with Löwdin's projections of the states", "program": "our DFT code", "known_error": "In our tests on 61 crystals, our DFT code and VASP agreed within 0.05 eV on a centre and 1 point on a share nine times in ten, but another choice of orbitals often changes a share by 10 to 60% of itself, and typically moves a centre by 0.1 eV, or by 0.3 for an early metal's d and 0.7 for a metal's p."}, "notes": ["Our DFT code projects the states on free atoms' orbitals, made orthogonal by Löwdin's method, and our own script averages over energy, so counts and shares are approximate.", "A shell's centre is the mean energy of the middle 80% of its filled states, over all its element's atoms, and its marks are the means around their 10% and 90% points. Its count includes its share of the bonds, so a formally empty shell has one too.", "Energies are from the valence-band top, and states are counted down to −12 eV, or −17 for Nd 5d, Ge 4s, Ge 4p and Se 4p. A shell may have gaps between its marks, so its centre is a mean and needn't be a level. Weight in a distant band can pull a mark far out, and the centre too.", "The shares of the highest filled and the lowest empty state are means over any states that are degenerate with them. Those within 0.3 eV can differ, since a flatter band nearby can outweigh that state.", "The rest of the states lies in shells that aren't named, such as most elements' outer s, or in no orbital, as between the atoms. Most metals' empty p shells aren't projected on, so their neighbours' counts and shares take in part of that weight.", "The d shell of Nd is wide enough to take in part of the neighbours' states, so its weight in the filled states can be too high.", "These states are calculated without spin–orbit coupling, which would split Se 4p.", "The remaining notes are on the crystal's structure and ground state.", "Nd is calculated as trivalent, with its 4f electrons held in the core, so their moment and levels are left out. Its PAW file is pslibrary's, regenerated with an added f projector that was set by agreement with VASP.", "r²SCAN+rVV10 puts Cu's and Ag's filled d levels too high, so such a compound's gap is typically 0.6 to 1.1 eV too narrow, and can close."], "values": {"filled_shells": {"Nd 5d": {"electrons_per_atom": 1.9, "centre_eV": null, "lower_mark_eV": null, "upper_mark_eV": -0.9}, "Cu 3d": {"electrons_per_atom": 9.7, "centre_eV": -1.74, "lower_mark_eV": -3.2, "upper_mark_eV": -0.6}, "Ge 4s": {"electrons_per_atom": 1.3, "centre_eV": -9.76, "lower_mark_eV": -14.2, "upper_mark_eV": -6.5}, "Ge 4p": {"electrons_per_atom": 2.2, "centre_eV": null, "lower_mark_eV": null, "upper_mark_eV": -2.4}, "Se 4p": {"electrons_per_atom": 4.6, "centre_eV": -2.51, "lower_mark_eV": -4.5, "upper_mark_eV": -0.8}}, "shares_within_0.3_eV_of_the_valence_band_top_percent": {"Se 4p": 66, "Cu 3d": 23, "Nd 5d": 7, "the rest": 3}, "shares_within_0.3_eV_of_the_conduction_band_bottom_percent": {"Nd 5d": 36, "Se 4p": 33, "Ge 4s": 18, "Ge 4p": 1, "Cu 3d": 1, "the rest": 11}, "shares_of_the_highest_filled_state_percent": {"Se 4p": 72, "Cu 3d": 20, "Nd 5d": 5, "Ge 4p": 1, "the rest": 3}, "shares_of_the_lowest_empty_state_percent": {"Se 4p": 42, "Ge 4s": 27, "Nd 5d": 17, "Ge 4p": 1, "the rest": 14}}, "structure": {"cell": {"a": 10.55, "c": 6.097}, "sites": [["Nd", "6c", 0.1315, 0.3561, 0], ["Cu", "2a", 0, 0, 0.0321], ["Ge", "2b", "1/3", "2/3", 0.4157], ["Se", "2b", "1/3", "2/3", 0.7964], ["Se", "6c", 0.0952, 0.256, 0.5203], ["Se", "6c", 0.0982, 0.5787, 0.2596]], "relaxed_in": "r²SCAN+rVV10", "starting_structure": "a calculated one from the Materials Project"}, "ground_state": {"method": "r²SCAN+rVV10", "program": "our DFT code", "energy_above_hull_meV_per_atom": 0, "magnetic_order_without_4f_moments": "none"}, "notes_on_the_results": {"notes": ["Part of Nd 5d lies far down, among the s bands, which pull its lower mark down to −10.6 eV, and can pull its centre too, which comes out at −3.16 eV, so neither is given as a value.", "Part of Ge 4p lies far down, among the s bands, which pull its lower mark down to −12.9 eV, and can pull its centre too, which comes out at −5.91 eV, so neither is given as a value."]}, "run_times": {"this_property": ["Our DFT code, r²SCAN+rVV10 single point with density of states (24 atoms, 36 k-points, 324-point k-mesh for the density of states): 1.8 min on 16 vCPUs (AMD EPYC)."]}}